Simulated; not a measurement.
{"formula": "Y8CoCu2", "space_group": "C2/m", "property": "plasma frequency and Fermi velocity", "method": {"name": "r²SCAN", "program": "The DFT code and BoltzTraP2 26.3.1", "known_error": "In our tests on 28 metals, its plasma frequencies missed the measured ones by 13% in the median and were mostly too high, most of all in the magnets Fe and FeSn, at 1.7 and 2.6 times the measured."}, "notes": ["BoltzTraP2 interpolated the bands from 1662 irreducible k-points. The sums over the Fermi surface are at 300 K, without spin–orbit coupling. The plasma frequency is Drude's, unscreened. All electrons are taken to have one mean free path λ, which isn't calculated. Correlations that make electrons heavier are left out.", "These are the figures of the magnetic order that is given, and can change much with that order.", "The remaining notes are on the crystal's structure and ground state.", "r²SCAN puts the magnetic metals Cr, Fe and Co too low in energy beside many of their compounds, so one that has been made can seem unstable, most of all where that element is among its competing phases.", "r²SCAN can give a metal moments that are too large, or that the real one lacks, and can choose the wrong order."], "structure": {"cell": {"a": 17.409, "b": 5.124, "c": 6.684, "beta": 107.33}, "sites": [["Y", "4i", 0.0903, 0, 0.4426], ["Y", "4i", 0.1681, 0, 0.9771], ["Y", "4i", 0.3021, 0, 0.6747], ["Y", "4i", 0.4664, 0, 0.205], ["Co", "2a", 0, 0, 0], ["Cu", "4i", 0.3159, 0, 0.2771]], "relaxed_in": "r²SCAN", "starting_structure": "a calculated one from the Alexandria database"}, "values": {"plasma_frequency_eV": 1.86, "rms_fermi_velocity_1e5_m_per_s": 2.29, "resistivity_times_mean_free_path_1e-16_ohm_m2": 34.6, "lowest_plasma_frequency_eV": 1.6, "highest_plasma_frequency_eV": 1.99, "resistivity_times_mean_free_path_along_best_axis_1e-16_ohm_m2": 29.1, "resistivity_times_mean_free_path_along_worst_axis_1e-16_ohm_m2": 45.6, "spin_polarisation_of_current_percent": 42}, "ground_state": {"method": "r²SCAN", "program": "dft", "energy_above_hull_meV_per_atom": 31, "magnetic_order": "ferromagnetic"}, "notes_on_the_results": {"notes": ["The plasma frequency is 1.99 eV along b, 1.95 at 26° from c and 1.60 at 20° from [101], with a root mean square of 1.86.", "The resistivity times λ is 29.1 × 10⁻¹⁶ Ω m² along b, 32.9 at 18° from c and 45.6 at 18° from the normal to the bc plane, with a harmonic mean of 34.6.", "The mean plasma frequency is 1.57 eV for the majority spin and 1.00 eV for the minority spin, which add in squares. In these sums the two spins have 0.42 and 0.23 states per eV and atom, with root-mean-square velocities of 2.40 and 2.08 × 10⁵ m/s. With one relaxation time, the current's spin polarisation is 42%, in favour of the majority spin."]}, "run_times": {"this_property": ["r²SCAN single point with band energies, 9 runs (11 atoms, 384 k-points, spin-polarised): from 50 s (bands at 69 k-points) to 89 s (bands at 554 k-points) on 16 vCPUs (AMD EPYC), summing to 10 min.", "BoltzTraP2, band interpolation and Boltzmann transport, 4 runs (11 atoms, 15 bands): from 4 s (69 irreducible k-points) to 16 s (1,662 irreducible k-points) on 4 vCPUs (Intel Xeon), summing to 31 s.", "Together these used 2.7 vCPU-hours."]}}